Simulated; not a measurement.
{"material": "amorphous Hf₃₉Al₃₈Zr₂₃ oxide", "family": "amorphous high-κ oxides", "design": {"base": "Hf", "second": "Zr", "second_percent": 23, "third": "Al", "third_percent": 38, "fourth": null, "fourth_percent": 0, "nitrogen": 0}, "nominal_atomic_percent": {"Al": 13.52, "Hf": 13.88, "O": 64.41, "Zr": 8.19}, "method": "One cell of this glass, which learned potentials quenched from the melt and DFT then relaxed. One cell's values scatter about the glass's. Springs kept the hot anions from pairing. So fast a quench leaves more disorder than a real glass has, and the composition may really crystallise or unmix. VASP then calculated the cells in r²SCAN+rVV10 at one k-point, without spin. A cell counts as relaxed if no force is over 0.15 eV/Å. A learned potential proposes how the ions follow a strain or a field, and directions in which it slides are pinned. That can leave one cell's modulus a fifth too high. The moduli are Voigt's averages, an upper bound. Neighbours are counted within 1.32 times the cation's usual distance to its three nearest anions, and their means are over the cations. The mean bond length averages each kind of bond's median. The formation energy is from the elements' crystals and molecules, whose runs had their own cutoff and k-meshes, with no correction. The electrons' responses are plain r²SCAN's. The spectrum is of independent electrons on a finer mesh, with the empty bands raised by HSE06's shift. Tauc's line is fitted where α is 30,000 to 200,000 per cm, and no gap is given where it ends well below the cells' lowest transitions. The index is at 633 nm, from ε∞ in a finite field, with that spectrum's dispersion.", "check_against_measurements": {"summary": "Against measurements on dense films and bulk glasses of oxides and oxynitrides, this method's mean error, and its root-mean-square error in a change, were: density 1% low and 5% (45 cases); Young's modulus 18% low and 21% (29 cases); index 1% high and 3% (34 cases); dielectric constant κ 3% low and 37% (76 cases); Tauc gap 13% low and 23% (31 cases, and 1 with no value). Over amorphous materials of all sorts, they were 1% high and 2% for 50 bond lengths, and 1% high and 13% for 53 coordination numbers. No formation energy or thermal conductivity was compared.", "properties": {"density": {"bar": "met", "least_change_taken_as_resolved": "12%"}, "Young's modulus": {"bar": "missed, with an error in a change of 21% (23% among films), against a bar of 11% and 64% for predicting no change", "least_change_taken_as_resolved": "26%"}, "refractive index": {"bar": "missed, with an error in a change of 4.1% among films, against a bar of 3.5% and 19% for predicting no change", "least_change_taken_as_resolved": "7%"}, "dielectric constant κ": {"bar": "missed, with an error in a change of 37% (45% among films), against a bar of 15% and 90% for predicting no change", "least_change_taken_as_resolved": "57%"}, "Tauc gap": {"bar": "missed, with an error in a change of 23%, against a bar of 9% and 39% for predicting no change", "least_change_taken_as_resolved": "26%"}, "mean bond length": {"bar": "missed, with an error in a change of 2.7% among films, against a bar of 2% and 22% for predicting no change", "least_change_taken_as_resolved": "4%"}, "mean coordination number": {"bar": "missed, with an error in a change of 13% (15% among films), against a bar of 10% and 69% for predicting no change", "least_change_taken_as_resolved": "17%"}}}, "atoms_in_the_cell": {"Al": 14, "Hf": 14, "O": 65, "Zr": 8}, "density_g_per_cm3": 6.558, "youngs_modulus_gpa": 146.692, "mean_coordination": 5.833, "mean_bond_length_angstrom": 2.033, "formation_energy_ev_per_atom": -3.529, "static_dielectric_constant": 16.598, "refractive_index": 1.99, "tauc_gap_ev": 5.649, "bulk_modulus_gpa": 114.1, "shear_modulus_gpa": 57.046, "electronic_dielectric_constant": 3.857, "hse06_gap_between_levels_at_gamma_ev": 5.532, "failures": [], "structure_from_the_learned_potential": {"cubic_cell_side_angstrom": 10.575, "positions_angstrom": {"Al": [[6.887, 4.341, 4.037], [0.701, 2.582, 8.163], [9.989, 0.714, 10.484], [10.062, 6.476, 5.411], [2.01, 4.977, 6.969], [6.967, 2.63, 6.324], [7.325, 6.236, 5.817], [6.218, 10.479, 7.999], [0.551, 6.542, 2.921], [3.066, 10.339, 7.907], [8.21, 7.807, 7.882], [3.707, 6.931, 2.039], [2.56, 4.577, 1.912], [4.87, 8.794, 5.85]], "Hf": [[5.629, 4.099, 1.354], [8.044, 9.866, 5.595], [6.792, 6.092, 9.801], [4.721, 0.912, 0.099], [4.827, 5.576, 7.07], [3.979, 2.545, 7.774], [7.478, 9.695, 0.287], [9.343, 4.78, 7.818], [0.191, 9.648, 8.019], [3.008, 7.262, 9.411], [1.829, 9.553, 0.759], [9.72, 9.324, 2.928], [1.829, 0.048, 5.168], [7.523, 2.289, 9.513]], "O": [[2.168, 3.542, 8.052], [3.464, 9.321, 4.837], [2.246, 6.164, 2.694], [9.968, 10.124, 6.285], [1.824, 9.445, 6.91], [10.112, 5.902, 1.597], [0.175, 5.18, 4.17], [8.38, 0.364, 9.442], [7.894, 3.286, 7.77], [3.421, 4.339, 5.976], [10.44, 3.744, 9.201], [2.398, 9.212, 9.272], [0.327, 0.999, 8.786], [8.562, 8.197, 1.469], [3.377, 1.06, 9.141], [8.992, 0.142, 1.46], [0.835, 1.917, 4.694], [0.439, 5.776, 6.837], [9.096, 2.347, 0.281], [3.575, 10.495, 1.444], [5.764, 1.59, 8.719], [7.416, 3.7, 2.364], [5.017, 6.691, 9.053], [4.648, 9.752, 7.345], [5.753, 1.467, 3.368], [9.912, 7.857, 8.367], [7.78, 7.921, 9.721], [3.193, 1.052, 3.871], [10.516, 9.475, 10.208], [7.248, 9.158, 7.418], [2.728, 1.172, 6.678], [0.964, 10.35, 3.26], [8.987, 5.591, 9.845], [2.973, 6.36, 7.532], [8.145, 8.622, 3.916], [0.997, 0.882, 0.856], [0.014, 7.686, 4.169], [6.022, 9.667, 4.855], [10.374, 3.166, 6.758], [6.309, 9.6, 1.95], [7.862, 2.912, 4.721], [7.237, 0.886, 6.67], [8.853, 5.104, 5.796], [6.688, 1.382, 0.725], [1.336, 3.676, 1.063], [3.98, 5.355, 1.179], [3.263, 7.976, 0.735], [6.447, 6.222, 1.196], [6.309, 4.627, 5.839], [5.18, 2.314, 6.125], [4.944, 4.137, 8.368], [0.62, 8.214, 1.713], [8.631, 7.546, 6.086], [5.797, 9.904, 9.757], [7.487, 6.11, 7.775], [4.835, 7.783, 3.036], [7.283, 6.071, 3.985], [1.254, 6.616, 9.972], [4.333, 2.726, 0.83], [6.797, 4.069, 10.258], [5.2, 4.194, 3.413], [9.962, 2.76, 2.703], [8.727, 0.443, 3.968], [2.608, 3.42, 3.211], [5.622, 7.188, 6.055]], "Zr": [[9.969, 3.408, 4.769], [9.991, 7.37, 10.554], [10.04, 4.111, 0.633], [6.856, 7.611, 2.718], [7.85, 1.661, 2.585], [4.763, 10.199, 3.315], [4.174, 2.79, 4.41], [1.295, 1.887, 2.647]]}}, "structure_relaxed_by_dft": {"cubic_cell_side_angstrom": 10.557, "positions_angstrom": {"Al": [[6.888, 4.337, 4.018], [0.694, 2.574, 8.159], [9.976, 0.709, 10.459], [10.05, 6.465, 5.407], [2.006, 4.968, 6.964], [6.947, 2.641, 6.307], [7.31, 6.224, 5.803], [6.206, 10.461, 7.984], [0.55, 6.543, 2.918], [3.059, 10.314, 7.894], [8.19, 7.788, 7.869], [3.709, 6.92, 2.04], [2.548, 4.571, 1.881], [4.861, 8.78, 5.83]], "Hf": [[5.619, 4.1, 1.352], [8.042, 9.855, 5.592], [6.785, 6.082, 9.792], [4.707, 0.901, 0.105], [4.82, 5.571, 7.057], [3.965, 2.537, 7.772], [7.466, 9.682, 0.282], [9.323, 4.775, 7.814], [0.202, 9.611, 8.015], [3.014, 7.245, 9.405], [1.814, 9.534, 0.772], [9.703, 9.308, 2.921], [1.797, 0.037, 5.171], [7.512, 2.283, 9.49]], "O": [[2.157, 3.543, 8.06], [3.458, 9.31, 4.824], [2.24, 6.154, 2.674], [9.993, 10.104, 6.25], [1.834, 9.408, 6.898], [10.072, 5.894, 1.613], [0.179, 5.181, 4.165], [8.379, 0.356, 9.413], [7.87, 3.288, 7.749], [3.408, 4.327, 5.972], [10.384, 3.707, 9.201], [2.377, 9.192, 9.257], [0.333, 0.985, 8.772], [8.538, 8.186, 1.466], [3.366, 1.042, 9.132], [8.991, 0.13, 1.451], [0.83, 1.907, 4.677], [0.435, 5.763, 6.837], [9.063, 2.319, 0.307], [3.551, 10.493, 1.457], [5.755, 1.586, 8.708], [7.421, 3.708, 2.346], [5.014, 6.68, 9.028], [4.643, 9.739, 7.324], [5.727, 1.487, 3.349], [9.89, 7.827, 8.345], [7.769, 7.906, 9.703], [3.17, 1.059, 3.878], [10.497, 9.448, 10.194], [7.25, 9.152, 7.413], [2.707, 1.17, 6.671], [0.974, 10.322, 3.233], [8.961, 5.576, 9.836], [2.963, 6.352, 7.524], [8.136, 8.61, 3.913], [0.99, 0.883, 0.844], [0.02, 7.687, 4.176], [6.022, 9.656, 4.844], [10.356, 3.158, 6.751], [6.287, 9.591, 1.941], [7.849, 2.907, 4.705], [7.228, 0.893, 6.66], [8.834, 5.096, 5.788], [6.685, 1.36, 0.714], [1.32, 3.673, 1.047], [3.971, 5.352, 1.155], [3.255, 7.975, 0.746], [6.42, 6.214, 1.199], [6.296, 4.608, 5.822], [5.166, 2.304, 6.125], [4.951, 4.129, 8.348], [0.609, 8.184, 1.715], [8.613, 7.538, 6.077], [5.783, 9.884, 9.734], [7.465, 6.094, 7.761], [4.825, 7.764, 3.05], [7.284, 6.063, 3.976], [1.252, 6.607, 9.96], [4.331, 2.731, 0.789], [6.801, 4.058, 10.242], [5.202, 4.198, 3.4], [9.947, 2.764, 2.693], [8.717, 0.449, 3.958], [2.623, 3.415, 3.177], [5.627, 7.181, 6.04]], "Zr": [[9.953, 3.401, 4.761], [9.967, 7.348, 10.539], [9.994, 4.096, 0.664], [6.842, 7.608, 2.72], [7.869, 1.67, 2.556], [4.747, 10.203, 3.312], [4.167, 2.789, 4.402], [1.317, 1.873, 2.64]]}}, "run_times": ["melt and quench on the learned potential PET-MAD-S 1.6 (with VASP's single points, to correct its pressure), 6 runs (96 to 104 atoms): 6,389 to 7,214 s each on 4 vCPUs (AMD EPYC).", "r²SCAN+rVV10 relaxation in VASP, 6 runs (96 to 104 atoms): 218 to 773 s each on 16 vCPUs (AMD EPYC, Intel Xeon).", "r²SCAN response to a field in VASP, 4 runs (101 to 104 atoms): 828 to 1,906 s each on 16 vCPUs (AMD EPYC, Intel Xeon).", "r²SCAN+rVV10 force constants in VASP, 4 runs (101 to 104 atoms): 491 to 774 s each on 16 vCPUs (AMD EPYC).", "r²SCAN+rVV10 elastic constants in VASP, 6 runs (96 to 104 atoms): 729 to 1,468 s each on 16 vCPUs (AMD EPYC, Intel Xeon).", "HSE06 levels in VASP, 4 runs (101 to 104 atoms): 142 to 262 s each on 16 vCPUs (AMD EPYC, Intel Xeon).", "r²SCAN optical spectrum in VASP, 4 runs (101 to 104 atoms): 439 to 1,063 s each on 16 vCPUs (AMD EPYC, Intel Xeon)."]}